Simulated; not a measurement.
{"formula": "V4Al2CN", "space_group": "P-3m1", "property": "orbital make-up of the electronic states", "method": {"name": "r²SCAN, with Löwdin's projections of the states", "program": "our DFT code", "known_error": "In our tests on 61 crystals, our DFT code and VASP agreed within 0.05 eV on a centre and 1 point on a share nine times in ten, but another choice of orbitals often changes a share by 10 to 60% of itself, and typically moves a centre by 0.1 eV, or by 0.3 for an early metal's d and 0.7 for a metal's p."}, "notes": ["Our DFT code projects the states on free atoms' orbitals, made orthogonal by Löwdin's method, and our own script averages over energy, so counts and shares are approximate.", "A shell's centre is the mean energy of the middle 80% of its filled states, over all its element's atoms, and its marks are the means around their 10% and 90% points. Its count includes its share of the bonds, so a formally empty shell has one too.", "What a shell has below the lowest energy that is counted, as in the 2s bands of N, O and F, is left out, so its count can be short.", "Energies are from the Fermi level, and states are counted down to −12 eV. A shell may have gaps between its marks, so its centre is a mean and needn't be a level. Weight in a distant band can pull a mark far out, and the centre too.", "Densities of states are of both spins, and are converged to about 5%, except beside narrow peaks and in dips. Those at the Fermi level are averaged over about 0.1 eV, so beside a steep edge they take in its tail.", "The rest of the states lies in shells that aren't named, such as most elements' outer s, or in no orbital, as between the atoms. Most metals' empty p shells aren't projected on, so their neighbours' counts and shares take in part of that weight."], "structure": {"cell": {"a": 2.867, "c": 13.101}, "sites": [["V", "2d", "1/3", "2/3", 0.0865], ["V", "2d", "1/3", "2/3", 0.415], ["Al", "2d", "1/3", "2/3", 0.7488], ["C", "1a", 0, 0, 0], ["N", "1b", 0, 0, 0.5]], "relaxed_in": "r²SCAN", "starting_structure": "a calculated one, made by putting other elements into a structure from the Materials Project or the Crystallography Open Database and relaxing it with the learned potential PET-OMat"}, "values": {"filled_shells": {"V 3d": {"electrons_per_atom": 3.8, "centre_eV": -2.61, "lower_mark_eV": -6.4, "upper_mark_eV": -0.4}, "Al 3p": {"electrons_per_atom": 2.3, "centre_eV": -3.62, "lower_mark_eV": -7.5, "upper_mark_eV": -1.6}, "C 2p": {"electrons_per_atom": 3.2, "centre_eV": -4.66, "lower_mark_eV": -6.3, "upper_mark_eV": -3.2}, "N 2p": {"electrons_per_atom": 4.1, "centre_eV": -6.61, "lower_mark_eV": -8.0, "upper_mark_eV": -5.3}}, "states_at_the_fermi_level_per_eV_per_atom": 0.56, "mean_states_per_eV_per_atom_in_ranges_from_the_fermi_level": {"−1.5 to 0 eV": 0.45, "−0.3 to 0 eV": 0.5, "0 to 0.3 eV": 0.65, "0 to 1.5 eV": 0.88}, "shares_at_the_fermi_level_percent": {"V 3d": 91, "Al 3p": 4, "N 2p": 1, "C 2p": 1, "the rest": 3}, "states_at_the_fermi_level_per_eV_per_atom_of_its_element": {"V 3d": 1.02, "Al 3p": 0.08, "C 2p": 0.043, "N 2p": 0.06}}, "ground_state": {"method": "r²SCAN", "program": "our DFT code", "energy_above_hull_meV_per_atom": 20, "magnetic_order": "none"}, "notes_on_the_results": {"notes": ["Within 1.5 eV of the Fermi level the density of states, per eV and atom and averaged over about 0.1 eV, is highest (1.16) at +1.05 eV. Within 1.5 eV of the Fermi level it is lowest (0.37) at −1.00 eV."]}, "run_times": {"this_property": ["Our DFT code, r²SCAN single point with density of states (8 atoms, 588 k-points, 3,380-point k-mesh for the density of states): 10 s on 16 vCPUs (AMD EPYC)."]}}